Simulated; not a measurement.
{"formula": "BaTa12S16", "space_group": "Cm", "property": "band gap", "method": {"name": "HSE06, without phonons or spin–orbit coupling, but for the values that name the coupling", "program": "dft", "known_error": "In our tests HSE06 closed several narrow gaps, of up to 0.3 eV, and an optical one of 0.75 eV. A zero can also be false where the real crystal has a lower symmetry."}, "notes": ["The calculation keeps the crystal's symmetry, so it could miss a gap that needs orbitals or charges to order, or atoms to pair."], "caution": "The crystal's structure or ground state is in some doubt; see the notes after the results.", "structure": {"cell": {"a": 19.304, "b": 6.715, "c": 9.649, "beta": 120.01}, "sites": [["Ba", "2a", -0.0004, 0, -0.0009], ["Ta", "2a", 0.0539, 0, 0.4812], ["Ta", "2a", 0.1879, 0, 0.8902], ["Ta", "2a", 0.2593, 0, 0.6253], ["Ta", "2a", 0.5542, 0, 0.482], ["Ta", "2a", 0.6864, 0, 0.8903], ["Ta", "2a", 0.7579, 0, 0.6227], ["Ta", "4b", 0.2438, 0.2548, 0.3788], ["Ta", "4b", 0.3098, 0.2453, 0.1064], ["Ta", "4b", 0.446, 0.2499, 0.5105], ["S", "2a", 0.0301, 0, 0.7097], ["S", "2a", 0.1452, 0, 0.3487], ["S", "2a", 0.3268, 0, 0.9383], ["S", "2a", 0.3329, 0, 0.3328], ["S", "2a", 0.5295, 0, 0.7109], ["S", "2a", 0.6428, 0, 0.3449], ["S", "2a", 0.8248, 0, 0.9392], ["S", "2a", 0.8336, 0, 0.3309], ["S", "4b", 0.1666, 0.2497, 0.6653], ["S", "4b", 0.1701, 0.2506, 0.0582], ["S", "4b", 0.3595, 0.2498, 0.658], ["S", "4b", 0.4702, 0.2486, 0.2794]], "relaxed_in": "r²SCAN", "starting_structure": "a guess, made by putting other elements into another crystal's structure, and relaxing or resizing it with learned potentials"}, "values": {"band_gap_eV": 0.0, "band_gap_with_spin_orbit_eV": 0.0}, "ground_state": {"method": "r²SCAN", "program": "dft", "energy_above_hull_meV_per_atom": 29, "band_gap_eV": 0.0, "band_gap_with_spin_orbit_eV": 0.0, "magnetic_order": "none"}, "notes_on_the_results": {"notes": ["The valence and conduction bands overlap, by at least 0.14 eV.", "When HSE06 is made self-consistent with spin–orbit coupling, any gap is still under 0.05 eV.", "The remaining notes are on the crystal's structure and ground state.", "The ground state's bands, in r²SCAN, touch or overlap only slightly, and that functional can close a real gap."]}, "run_times": {"this_property": ["HSE06 single point with band energies (29 atoms, 36 k-points, bands at 8 k-points): 89 s on 32 vCPUs (Intel Xeon).", "HSE06 single point (29 atoms, 36 k-points): 2.6 min on 32 vCPUs (Intel Xeon).", "HSE06+SOC single point with band energies (29 atoms, 36 k-points, bands at 1 k-point): 20 min on 8 vCPUs (Intel Xeon).", "Together these used 4.8 vCPU-hours."]}}